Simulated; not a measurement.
{"series": "Ions by the loss of OH from TiCl(OH)ₙ, in the gas", "what_changes": "the number of OH ligands, n", "about": "These values are gathered from the members' own records, and the series may have further members that aren't given here. A pair of members is compared in the methods that have both. The methods disagree on it if two put it in opposite orders, each by more than any stated margin, and it's otherwise too close to tell if one is within that margin. Signs are counted likewise. A percentage is null where the mean size is within the margin. Agreement between methods doesn't show that they're right.", "quantities": [{"quantity": "the threshold at 0 K of dissociative attachment, with the electron on what is lost, in eV", "methods_and_checks": ["A threshold is the least energy that an electron has to bring for the parts at rest, with no barrier or resonance calculated, and a negative one means that the step gives out energy. Single points in PySCF, in a triple-zeta basis with diffuse functions (quadruple zeta for CCSD(T)), on ωB97X-D3(BJ) structures, with a shared spin–orbit shift and, unless the value is vertical, zero-point energy. A member may never have been made. Each ion has the lowest form that any start reached. Other isomers weren't searched for, and may lie lower. Thresholds of attachment aren't checked against measurements."], "members": [{"member": "e⁻ + TiCl(OH) → TiCl + OH⁻", "ωB97M-V": 3.53, "PBE0-D3(BJ)": 3.53, "r²SCAN-D4": 3.56, "B2GP-PLYP-D3(BJ)": 3.61, "CCSD(T)": 3.71}, {"member": "e⁻ + TiCl(OH)2 → TiCl(OH) + OH⁻", "ωB97M-V": 3.28, "PBE0-D3(BJ)": 3.34, "r²SCAN-D4": 3.47, "B2GP-PLYP-D3(BJ)": 3.29, "CCSD(T)": 3.42}, {"member": "e⁻ + TiCl(OH)3 → TiCl(OH)2 + OH⁻", "ωB97M-V": 2.57, "PBE0-D3(BJ)": 2.75, "r²SCAN-D4": 3.02, "B2GP-PLYP-D3(BJ)": 2.75, "CCSD(T)": 2.76}], "agreement": {"margin": 0.05, "all methods": {"on_each_member's_sign": {"agree": 3, "disagree": 0}, "on_each_pair's_order": {"agree": 3, "disagree": 0}}, "PBE0-D3(BJ) against ωB97M-V": {"on_each_member's_sign": {"agree": 3, "disagree": 0}, "on_each_pair's_order": {"agree": 3, "disagree": 0}, "mean_difference": 0.08, "mean_absolute_difference_as_percent_of_the_mean_size": 2.6, "mean_absolute_difference_in_changes_between_members_as_percent_of_their_mean_size": 18.8}, "r²SCAN-D4 against ωB97M-V": {"on_each_member's_sign": {"agree": 3, "disagree": 0}, "on_each_pair's_order": {"agree": 3, "disagree": 0}, "mean_difference": 0.223, "mean_absolute_difference_as_percent_of_the_mean_size": 7.1, "mean_absolute_difference_in_changes_between_members_as_percent_of_their_mean_size": 43.7}, "B2GP-PLYP-D3(BJ) against ωB97M-V": {"on_each_member's_sign": {"agree": 3, "disagree": 0}, "on_each_pair's_order": {"agree": 3, "disagree": 0}, "mean_difference": 0.09, "mean_absolute_difference_as_percent_of_the_mean_size": 2.9, "mean_absolute_difference_in_changes_between_members_as_percent_of_their_mean_size": 17.7}, "CCSD(T) against ωB97M-V": {"on_each_member's_sign": {"agree": 3, "disagree": 0}, "on_each_pair's_order": {"agree": 3, "disagree": 0}, "mean_difference": 0.17, "mean_absolute_difference_as_percent_of_the_mean_size": 5.4, "mean_absolute_difference_in_changes_between_members_as_percent_of_their_mean_size": 5.2}}}, {"quantity": "the threshold at 0 K of dissociative ionisation, in eV", "methods_and_checks": ["A threshold is the least energy that an electron has to bring for the parts at rest, with no barrier or resonance calculated, and a negative one means that the step gives out energy. Single points in PySCF, in a triple-zeta basis with diffuse functions (quadruple zeta for CCSD(T)), on ωB97X-D3(BJ) structures, with a shared spin–orbit shift and, unless the value is vertical, zero-point energy. A member may never have been made. Each ion has the lowest form that any start reached. Other isomers weren't searched for, and may lie lower. The check that follows covers only the members that are marked as within it. On 16 measured thresholds of dissociative ionisation (of halomethanes, three hydrides and three carbonyls), ωB97M-V is off by a mean of 0.25 eV (2.1%), which passes the limit of 3% that was set beforehand, as do its trends."], "members": [{"member": "e⁻ + TiCl(OH) → TiCl⁺ + OH + 2 e⁻", "ωB97M-V": 12.15, "PBE0-D3(BJ)": 12.17, "r²SCAN-D4": 12.35, "B2GP-PLYP-D3(BJ)": 12.3, "CCSD(T)": 12.49}, {"member": "e⁻ + TiCl(OH)2 → TiCl(OH)⁺ + OH + 2 e⁻", "ωB97M-V": 12.4, "PBE0-D3(BJ)": 12.32, "r²SCAN-D4": 12.43, "B2GP-PLYP-D3(BJ)": 12.46, "CCSD(T)": 12.66}, {"member": "e⁻ + TiCl(OH)3 → TiCl(OH)2⁺ + OH + 2 e⁻", "ωB97M-V": 12.37, "PBE0-D3(BJ)": 12.27, "r²SCAN-D4": 12.32, "B2GP-PLYP-D3(BJ)": 12.34, "CCSD(T)": 12.47}], "agreement": {"margin": 0.05, "all methods": {"on_each_member's_sign": {"agree": 3, "disagree": 0}, "on_each_pair's_order": {"agree": 1, "disagree": 0, "too_close_to_tell": 2}}, "PBE0-D3(BJ) against ωB97M-V": {"on_each_member's_sign": {"agree": 3, "disagree": 0}, "on_each_pair's_order": {"agree": 2, "disagree": 0, "too_close_to_tell": 1}, "mean_difference": -0.0533, "mean_absolute_difference_as_percent_of_the_mean_size": 0.5, "mean_absolute_difference_in_changes_between_members_as_percent_of_their_mean_size": 48.0}, "r²SCAN-D4 against ωB97M-V": {"on_each_member's_sign": {"agree": 3, "disagree": 0}, "on_each_pair's_order": {"agree": 1, "disagree": 0, "too_close_to_tell": 2}, "mean_difference": 0.06, "mean_absolute_difference_as_percent_of_the_mean_size": 0.8, "mean_absolute_difference_in_changes_between_members_as_percent_of_their_mean_size": 100.0}, "B2GP-PLYP-D3(BJ) against ωB97M-V": {"on_each_member's_sign": {"agree": 3, "disagree": 0}, "on_each_pair's_order": {"agree": 1, "disagree": 0, "too_close_to_tell": 2}, "mean_difference": 0.06, "mean_absolute_difference_as_percent_of_the_mean_size": 0.7, "mean_absolute_difference_in_changes_between_members_as_percent_of_their_mean_size": 72.0}, "CCSD(T) against ωB97M-V": {"on_each_member's_sign": {"agree": 3, "disagree": 0}, "on_each_pair's_order": {"agree": 1, "disagree": 0, "too_close_to_tell": 2}, "mean_difference": 0.233, "mean_absolute_difference_as_percent_of_the_mean_size": 1.9, "mean_absolute_difference_in_changes_between_members_as_percent_of_their_mean_size": 96.0}}}, {"quantity": "the threshold at 0 K of dissociative attachment, with the electron on what remains, in eV", "methods_and_checks": ["A threshold is the least energy that an electron has to bring for the parts at rest, with no barrier or resonance calculated, and a negative one means that the step gives out energy. Single points in PySCF, in a triple-zeta basis with diffuse functions (quadruple zeta for CCSD(T)), on ωB97X-D3(BJ) structures, with a shared spin–orbit shift and, unless the value is vertical, zero-point energy. A member may never have been made. Each ion has the lowest form that any start reached. Other isomers weren't searched for, and may lie lower. Thresholds of attachment aren't checked against measurements."], "members": [{"member": "e⁻ + TiCl(OH) → TiCl⁻ + OH", "ωB97M-V": 4.07, "PBE0-D3(BJ)": 4.13, "r²SCAN-D4": 4.29, "B2GP-PLYP-D3(BJ)": 4.21, "CCSD(T)": 4.2}, {"member": "e⁻ + TiCl(OH)2 → TiCl(OH)⁻ + OH", "note": "In the reference determinant of B2GP-PLYP-D3(BJ), TiCl(OH)⁻ is a mixture of spins (⟨S²⟩ is 1.08, against 0.75 for a pure doublet), which makes B2GP-PLYP-D3(BJ) less sure.", "ωB97M-V": 4.07, "PBE0-D3(BJ)": 4.24, "r²SCAN-D4": 4.39, "B2GP-PLYP-D3(BJ)": 4.32, "CCSD(T)": 4.29}, {"member": "e⁻ + TiCl(OH)3 → TiCl(OH)2⁻ + OH", "note": "ωB97M-V is 0.39 eV from CCSD(T) for this value, so the main value is unsure. CCSD(T) is unsure, since its triples move it by 0.66 eV for this value. Its own record has more doubts.", "ωB97M-V": 3.6, "PBE0-D3(BJ)": 3.67, "r²SCAN-D4": 4.09, "B2GP-PLYP-D3(BJ)": 3.91, "CCSD(T)": 3.99}], "agreement": {"margin": 0.05, "all methods": {"on_each_member's_sign": {"agree": 3, "disagree": 0}, "on_each_pair's_order": {"agree": 2, "disagree": 0, "too_close_to_tell": 1}}, "PBE0-D3(BJ) against ωB97M-V": {"on_each_member's_sign": {"agree": 3, "disagree": 0}, "on_each_pair's_order": {"agree": 2, "disagree": 0, "too_close_to_tell": 1}, "mean_difference": 0.1, "mean_absolute_difference_as_percent_of_the_mean_size": 2.6, "mean_absolute_difference_in_changes_between_members_as_percent_of_their_mean_size": 23.4}, "r²SCAN-D4 against ωB97M-V": {"on_each_member's_sign": {"agree": 3, "disagree": 0}, "on_each_pair's_order": {"agree": 2, "disagree": 0, "too_close_to_tell": 1}, "mean_difference": 0.343, "mean_absolute_difference_as_percent_of_the_mean_size": 8.8, "mean_absolute_difference_in_changes_between_members_as_percent_of_their_mean_size": 57.4}, "B2GP-PLYP-D3(BJ) against ωB97M-V": {"on_each_member's_sign": {"agree": 3, "disagree": 0}, "on_each_pair's_order": {"agree": 2, "disagree": 0, "too_close_to_tell": 1}, "mean_difference": 0.233, "mean_absolute_difference_as_percent_of_the_mean_size": 6.0, "mean_absolute_difference_in_changes_between_members_as_percent_of_their_mean_size": 36.2}, "CCSD(T) against ωB97M-V": {"on_each_member's_sign": {"agree": 3, "disagree": 0}, "on_each_pair's_order": {"agree": 2, "disagree": 0, "too_close_to_tell": 1}, "mean_difference": 0.247, "mean_absolute_difference_as_percent_of_the_mean_size": 6.3, "mean_absolute_difference_in_changes_between_members_as_percent_of_their_mean_size": 55.3}}}]}